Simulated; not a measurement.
{"formula": "Bi3SbS6", "space_group": "P2_1/m", "property": "relaxed structure and formation energy", "method": {"name": "r²SCAN+rVV10", "program": "dft", "known_error": "On layered crystals in our tests, it missed measured formation enthalpies by 0.08 eV per atom and volumes by 1.9% on average. Its competing phases and elements may have used any of our builds. Put on one zero, their energies agreed within 0.13 meV per atom in nine of ten, but about one magnetic run in fifty ended in another state."}, "notes": ["A learned potential took the relaxation's first steps, and DFT finished it. No distortion of lower symmetry was looked for, except any that an order of spins or orbitals brings, so the crystal may be unstable against one.", "The values with spin–orbit coupling rest on a further run, with no atom moved. All the others leave it out. In our tests on four compounds of Pb, formation energies lay 0.12 eV per atom below measured enthalpies on average without the coupling, and 0.03 below with it.", "The hull is built from a list of measured and predicted phases of these elements, in the same method. Most of those were relaxed by a learned potential and then loosely by DFT, which in a few left the potential's cell as it was.", "Without spin–orbit coupling, which lowers free atoms of Tl, Pb, Bi and Po, the cohesive energy is too high.", "A label such as Bi1 counts that element's sites, in the structure's order.", "Our list of phases has no other structure of this formula, so none was compared.", "Without spin–orbit coupling, the gap in r²SCAN+rVV10 of a compound of Pb, Bi or Po can be far wider than the real one, as it is in PbTe and Bi₂Te₃.", "With spin–orbit coupling a gap in r²SCAN+rVV10 is usually too narrow, so it needn't be nearer the real one than the gap without."], "values": {"formation_energy_eV_per_atom": -0.388, "energy_above_hull_meV_per_atom": 32, "cohesive_energy_eV_per_atom": 3.28, "band_gap_eV": 1.2, "gap_is_direct": false, "least_direct_gap_eV": 1.31, "density_g_per_cm3": 6.02, "volume_Å3_per_atom": 25.95, "magnetic_order": "none", "formation_energy_with_spin_orbit_eV_per_atom": -0.289, "band_gap_with_spin_orbit_eV": 0.9, "least_direct_gap_with_spin_orbit_eV": 0.99, "dimensions_of_bonding": 2, "is_polar": false, "nearest_neighbours_Å": {"Sb–S": 2.51, "Bi–S": 2.62}, "neighbours": {"Bi1": "7 S (3 at 2.62 to 2.67 and 4 at 3.21 to 3.27 Å) [BiS₃ trigonal pyramid]", "Bi2 and Bi3": "6 S at 2.71 to 2.89 Å [BiS₆ octahedron, angles 84 to 100°]", "Sb": "5 S (1 at 2.51, 2 at 2.61 and 2 at 3.05 Å) [1 more S at 3.43 Å]", "S1": "2 Sb at 2.61 Å (99° apart) and 2 Bi at 3.21 Å", "S2": "3 Bi (1 at 2.62 and 2 at 2.82 Å)", "S3": "3 Bi (1 at 2.71 and 2 at 2.86 Å) and 2 Sb at 3.05 Å", "S4": "4 Bi (1 at 2.78, 2 at 2.81 and 1 at 2.89 Å)", "S5": "1 Sb at 2.51 Å and 3 Bi (2 at 2.77 and 1 at 3.27 Å)", "S6": "4 Bi (2 at 2.67, 1 at 2.85 and 1 at 3.21 Å)"}, "shortest_distances_of_other_pairs_Å": {"Bi–Sb": 3.88, "Bi–Bi": 3.95, "Sb–Sb": 3.96}, "lowest_mixture_of_other_formulas": [{"formula": "Bi2S3", "space_group": "Pnma", "share_of_atoms": 0.75, "formation_energy_eV_per_atom": -0.454, "structure_is_from": "the Materials Project"}, {"formula": "Sb2S3", "space_group": "Pnma", "share_of_atoms": 0.25, "formation_energy_eV_per_atom": -0.319, "structure_is_from": "the Materials Project"}], "energy_above_that_mixture_meV_per_atom": 32}, "structure": {"cell": {"a": 11.704, "b": 3.963, "c": 11.736, "beta": 107.53}, "sites": [["Bi", "2e", 0.0379, 0.25, 0.335], ["Bi", "2e", 0.4245, 0.25, 0.8485], ["Bi", "2e", 0.6555, 0.25, 0.571], ["Sb", "2e", 0.8138, 0.25, 0.0152], ["S", "2e", 0.0436, 0.25, 0.8898], ["S", "2e", 0.2293, 0.25, 0.2636], ["S", "2e", 0.3933, 0.25, 0.0678], ["S", "2e", 0.4298, 0.25, 0.6042], ["S", "2e", 0.7494, 0.25, 0.2005], ["S", "2e", 0.8746, 0.25, 0.5114]], "relaxed_in": "r²SCAN+rVV10", "before_relaxation": {"source": "a calculated one from the Alexandria database", "space_group": "P2_1/m", "cell": {"a": 11.852, "b": 4.008, "c": 12.089, "beta": 107.37}, "sites": [["Bi", "2e", 0.0414, 0.25, 0.3371], ["Bi", "2e", 0.4296, 0.25, 0.8491], ["Bi", "2e", 0.654, 0.25, 0.5629], ["Sb", "2e", 0.812, 0.25, 0.0275], ["S", "2e", 0.0454, 0.25, 0.8839], ["S", "2e", 0.2361, 0.25, 0.2754], ["S", "2e", 0.3911, 0.25, 0.0605], ["S", "2e", 0.4367, 0.25, 0.6083], ["S", "2e", 0.7442, 0.25, 0.2051], ["S", "2e", 0.8776, 0.25, 0.5125]]}}, "notes_on_the_results": {"notes": ["Through its 7 S, Bi1 shares a face with 1 Sb, edges with 6 Bi, and corners with 3 Bi and 2 Sb. Through its 6 S, Bi2 shares edges with 4 Bi and 3 Sb, and corners with 5 Bi (Bi–S–Bi 116 to 133°) and 2 Sb. Through its 6 S, Bi3 shares edges with 6 Bi, and corners with 4 Bi (Bi–S–Bi 116 to 156°). Through its 5 S, Sb shares a face with 1 Bi, edges with 3 Bi and 2 Sb, and corners with 4 Bi.", "The strongest bonds, judged by their lengths, form layers, and the shortest contact between those is Bi–S at 3.21 Å. The longer bonds between the layers would make it count as three-dimensional if all were about 0.1 Å shorter, so calling it layered says little about how firmly the layers hold.", "The formation energy is relative to rhombohedral Bi, rhombohedral Sb and orthorhombic S₈.", "No moments survive from a start with parallel spins.", "The band gap is indirect, from a point near k = (0.46, 0.18, −0.42) to a point near k = (0.21, 0, −0.06). The least direct gap lies at a point near k = (0.25, 0, −0.06). Here k is in the reciprocal axes of the conventional cell."]}, "run_times": {"relaxation_and_ground_state": ["The learned potential PET-MAD, first guess at the structure, which DFT may not use (20 atoms): 12 s on 4 vCPUs (AMD EPYC).", "r²SCAN+rVV10 single point, 2 runs (20 atoms): 13 s (16 k-points) and 27 s (18 k-points, spin-polarised) on 4 vCPUs.", "r²SCAN+rVV10 relaxation (20 atoms, 18 k-points, 11 steps): 47 s on 4 vCPUs (Intel Xeon 6975P-C).", "r²SCAN+rVV10 relaxation (20 atoms, 84 k-points, 6 steps): 4 s on one H100 GPU.", "r²SCAN+rVV10 single point with band energies, 3 runs (20 atoms, 18 k-points): from 17 s (bands at 11 k-points) to 47 s (bands at 37 k-points) on 4 vCPUs, summing to 96 s.", "r²SCAN+rVV10 single point with band energies (20 atoms, 18 k-points, bands at 36 k-points): 7 s on 16 vCPUs (AMD EPYC).", "r²SCAN+rVV10+SOC single point with band energies (20 atoms, 16 k-points, bands at 15 k-points): 49 s on 4 vCPUs (AMD EPYC).", "r²SCAN+rVV10+SOC single point with band energies (20 atoms, 16 k-points, with a search for the band edges over many further k-points): 15 s on 16 vCPUs (AMD EPYC).", "Together these used 22 vCPU-minutes and 4 s of an H100."]}}